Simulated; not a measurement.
{"formula": "Yb3Ir4Ge13", "space_group": "Pm-3n", "property": "orbital make-up of the electronic states", "method": {"name": "r²SCAN, with Löwdin's projections of the states", "program": "our DFT code", "known_error": "In our tests on 61 crystals, our DFT code and VASP agreed within 0.05 eV on a centre and 1 point on a share nine times in ten, but another choice of orbitals often changes a share by 10 to 60% of itself, and typically moves a centre by 0.1 eV, or by 0.3 for an early metal's d and 0.7 for a metal's p."}, "notes": ["Our DFT code projects the states on free atoms' orbitals, made orthogonal by Löwdin's method, and our own script averages over energy, so counts and shares are approximate.", "A shell's centre is the mean energy of the middle 80% of its filled states, over all its element's atoms, and its marks are the means around their 10% and 90% points. Its count includes its share of the bonds, so a formally empty shell has one too.", "Energies are from the Fermi level, and states are counted down to −12 eV, or −17 for Yb 5d, Ge 4s and Ge 4p. A shell may have gaps between its marks, so its centre is a mean and needn't be a level. Weight in a distant band can pull a mark far out, and the centre too.", "Densities of states are of both spins, and are converged to about 5%, except beside narrow peaks and in dips. Those at the Fermi level are averaged over about 0.1 eV, so beside a steep edge they take in its tail.", "The rest of the states lies in shells that aren't named, such as most elements' outer s, or in no orbital, as between the atoms. Most metals' empty p shells aren't projected on, so their neighbours' counts and shares take in part of that weight.", "The d shell of Yb is wide enough to take in part of the neighbours' states, so its weight in the filled states and at the Fermi level can be too high.", "These states are calculated without spin–orbit coupling, which would split Ir 5d and Yb 4f.", "The remaining notes are on the crystal's structure and ground state.", "r²SCAN binds trivalent Yb too weakly, by about 0.6 eV for each Yb atom beyond its usual error, and divalent YbCl₂ by 0.4, in our tests against measurement. It also puts Yb's filled 4f levels too high, which narrows the gap of a compound of divalent Yb or closes it."], "caution": "The crystal's structure or ground state is in some doubt; see the notes after the results.", "values": {"filled_shells": {"Yb 5d": {"electrons_per_atom": 2.1, "centre_eV": -4.88, "lower_mark_eV": -10.5, "upper_mark_eV": -0.9}, "Yb 4f": {"electrons_per_atom": 13.7, "centre_eV": -0.44, "lower_mark_eV": -0.6, "upper_mark_eV": -0.2}, "Ir 5d": {"electrons_per_atom": 8.0, "centre_eV": -3.62, "lower_mark_eV": -6.1, "upper_mark_eV": -1.6}, "Ge 4s": {"electrons_per_atom": 1.4, "centre_eV": -8.64, "lower_mark_eV": -11.5, "upper_mark_eV": -3.2}, "Ge 4p": {"electrons_per_atom": 2.6, "centre_eV": -3.69, "lower_mark_eV": -8.4, "upper_mark_eV": -0.9}}, "states_at_the_fermi_level_per_eV_per_atom": 0.56, "mean_states_per_eV_per_atom_in_ranges_from_the_fermi_level": {"−1.5 to 0 eV": 1.75, "−0.3 to 0 eV": 1.4, "0 to 0.3 eV": 0.42, "0 to 1.5 eV": 0.3}, "shares_at_the_fermi_level_percent": {"Ge 4p": 37, "Yb 4f": 37, "Ir 5d": 10, "Yb 5d": 6, "Ge 4s": 6, "the rest": 3}, "states_at_the_fermi_level_per_eV_per_atom_of_its_element": {"Yb 5d": 0.24, "Yb 4f": 1.39, "Ir 5d": 0.27, "Ge 4s": 0.055, "Ge 4p": 0.32}}, "structure": {"cell": {"a": 8.984}, "sites": [["Yb", "6c", 0.25, 0, 0.5], ["Ir", "8e", 0.25, 0.25, 0.25], ["Ge", "2a", 0, 0, 0], ["Ge", "24k", 0, 0.1426, 0.3013]], "relaxed_in": "r²SCAN", "starting_structure": "a calculated one from the Materials Project"}, "ground_state": {"method": "r²SCAN", "program": "our DFT code", "energy_above_hull_meV_per_atom": 34, "magnetic_order": "ferromagnetic", "kind_of_order_is_decided_in_this_method": false}, "notes_on_the_results": {"notes": ["Within 1.5 eV of the Fermi level the density of states, per eV and atom and averaged over about 0.1 eV, is highest (5.12) at −0.50 eV. It stays above half of that from −0.62 to −0.23 eV. Within 1.5 eV of the Fermi level it is lowest (0.18) at +0.95 eV.", "The remaining notes are on the crystal's structure and ground state.", "The magnetic order is undecided, since the lowest states are too close to rank with confidence. DFT often gives a metal weak moments that the real one lacks, so this one's may not be real.", "Spin–orbit coupling takes the ground state's density of states at the Fermi level from 0.56 to 0.97 per eV per atom. So large a change may come from a sharp peak, and is then unreliable."]}, "run_times": {"this_property": ["Our DFT code, r²SCAN single point with density of states (40 atoms, 4×4×4 k-mesh, 8×8×8 k-mesh for the density of states, spin-polarised): 6.7 min on 16 vCPUs (Intel Xeon)."]}}